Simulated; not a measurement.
{"formula": "RuP4", "space_group": "P-1", "property": "the gap and the moments in a hybrid functional", "method": {"name": "a hybrid functional, starting from the crystal as relaxed in r²SCAN", "program": "dft", "settings": {"hybrid": "r2SCAN0"}, "run_in": "r²SCAN0", "as_run": ["The DFT code calculated the crystal as relaxed in r²SCAN, with no atom moved, in r²SCAN0, which has 25% exact exchange at every range, with the rest of exchange and correlation from r²SCAN."], "in_general": "Bands and any moments are made self-consistent in the hybrid from the ground state's magnetic order, with atoms held and without spin–orbit coupling. The less a crystal screens, the more exact exchange it needs. In our tests against 125 nonmagnetic solids' measured gaps, HSE06 was mostly nearer where PBE0 gave under 5 eV, which averaged 0.5 too wide. PBE0 was nearer above. Beyond 6.5 eV both fell short. The DFT code gives the levels and the moments, and our own scripts find the band edges among them."}, "notes": ["The DFT code calculated the crystal as relaxed in r²SCAN, with no atom moved, in r²SCAN0, which has 25% exact exchange at every range, with the rest of exchange and correlation from r²SCAN."], "structure": {"cell": {"a": 4.732, "b": 7.17, "c": 7.548, "alpha": 111.1, "beta": 90.37, "gamma": 100.52}, "sites": [["Ru", "1a", 0, 0, 0], ["Ru", "2i", 0.0587, 0.6265, 0.3291], ["P", "2i", 0.1787, 0.1616, 0.7849], ["P", "2i", 0.2059, 0.7042, 0.8759], ["P", "2i", 0.273, 0.4272, 0.4508], ["P", "2i", 0.3409, 0.914, 0.5625], ["P", "2i", 0.3912, 0.1691, 0.2316], ["P", "2i", 0.4016, 0.6317, 0.0993]], "relaxed_in": "r²SCAN", "starting_structure": "a measured one from the Crystallography Open Database"}, "values": {"band_gap_by_r²SCAN0_in_eV": 2.75}, "notes_on_the_results": {"notes": ["Band gap (r²SCAN0): 2.75 eV, indirect, from a point near k = (−0.23, 0.37, 0.23) to a point near k = (−0.18, 0.06, 0.36). At their nearest, the two edges' k-points lie 0.28 Å⁻¹ apart. The least direct gap is 2.96 eV, at a point near k = (−0.22, 0.3, 0.22). r²SCAN's own gap is 1.31 eV, and its least direct gap is 1.50 eV. Here k is in the reciprocal axes of the conventional cell."]}, "run_times": {"this_calculation": ["r²SCAN0 single point with band energies (15 atoms, 72 k-points, bands at 12 k-points): 57 s on 16 vCPUs (Intel Xeon)."]}}